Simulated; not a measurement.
{"formula": "Ca2Zn(BO3)2", "space_group": "C2/m", "property": "electric field gradients and quadrupole couplings", "method": {"name": "r²SCAN", "program": "dft", "known_error": "In our tests on 74 crystals, 83 quadrupole couplings of various elements lay typically 10% from the measured ones, and within 25% four times in five, though small ones can be far off."}, "notes": ["The gradients are for atoms at rest. Vzz is the tensor's principal value of largest size. A coupling is the size of eQVzz/h, for the isotope's tabulated quadrupole moment Q (Stone, IAEA, INDC(NDS)-0833, 2021). A site's number counts its element's sites in the structure's order.", "The remaining notes are on the crystal's structure and ground state.", "The gap in r²SCAN is typically 20 to 30% too narrow, by our tests."], "caution": "Some of these results are doubtful; see the notes after them.", "values": {"sites": {"Ca": {"Vzz_1e21_V_per_m2": -0.68, "asymmetry": 0.85, "isotope": "43Ca", "quadrupole_coupling_size_MHz": 0.667, "highest_NQR_line_MHz": 0.132}, "Zn": {"Vzz_1e21_V_per_m2": 4.95, "asymmetry": 0.54, "isotope": "67Zn", "quadrupole_coupling_size_MHz": 14.6, "highest_NQR_line_MHz": 4.17}, "B": {"Vzz_1e21_V_per_m2": 2.7, "asymmetry": 0.11, "Vzz_axis": "at 89° to its shortest bond (to O)", "isotope": "11B", "quadrupole_coupling_size_MHz": 2.65, "highest_NQR_line_MHz": 1.33}, "O1": {"Vzz_1e21_V_per_m2": -7.13, "asymmetry": 0.77, "isotope": "17O", "quadrupole_coupling_size_MHz": 4.41, "highest_NQR_line_MHz": 1.21}, "O2": {"Vzz_1e21_V_per_m2": -5.66, "asymmetry": 0.6, "isotope": "17O", "quadrupole_coupling_size_MHz": 3.5, "highest_NQR_line_MHz": 0.99}}}, "structure": {"cell": {"a": 8.758, "b": 5.039, "c": 5.874, "beta": 117.71}, "sites": [["Ca", "4i", 0.2033, 0, 0.6842], ["Zn", "2a", 0, 0, 0], ["B", "4i", 0.4515, 0, 0.2409], ["O", "4i", 0.2772, 0, 0.1387], ["O", "8j", 0.0449, 0.2658, 0.2912]], "relaxed_in": "r²SCAN", "starting_structure": "a calculated one from the Open Quantum Materials Database"}, "ground_state": {"method": "r²SCAN", "program": "dft", "energy_above_hull_meV_per_atom": 44, "magnetic_order": "none"}, "notes_on_the_results": {"notes": ["By Löwdin's projections, B's p orbital along the axis of Vzz holds 0.56 electrons, and the two across it 0.65 each on average. These counts move charge from anions to cations, so they compare only between sites with like neighbours, and to about 0.03 electron. In our tests an imbalance of under 0.2 electron followed the gradient poorly.", "Where the asymmetry is near 1, Vzz's sign and axis say little."]}, "run_times": {"this_property": ["r²SCAN single point with electric field gradients (11 atoms, 384 k-points): 15 s on 4 vCPUs (AMD EPYC).", "r²SCAN single point (11 atoms, 384 k-points): 19 s on 4 vCPUs (AMD EPYC).", "Together these used 2.3 vCPU-minutes."]}}